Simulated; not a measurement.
{"formula": "Ca2SiO4", "space_group": "Pnma", "property": "point defect", "of": {"defect": "N on O's site", "site": ["O", "4c", 0.4073, 0.25, 0.2475]}, "method": {"name": "HSE06 supercell at one k-point, with the atoms relaxed from where r²SCAN left them after a search in PBEsol, and corrected for its size, with r²SCAN's changes of energy in a larger supercell of 280 atoms", "program": "VASP 6.6.1, with our DFT code for the band gap and the permittivities, and pydefect 0.10.1 for the correction", "known_error": "Only two deep acceptors' levels were checked, which were 0.06 and 0.13 eV deeper than measured; those tests had no larger supercell and no relaxation in the hybrid."}, "notes": ["Each charge's spin was chosen at a k-point that splits degenerate levels, and in PBEsol unless another came close there, so a higher one may be the true one. Only the nearest neighbours are listed, so longer bonds may be left out. An element's sites are numbered in the order in which the structure lists them.", "The remaining notes are on the crystal's structure and ground state.", "The gap in r²SCAN is typically 20 to 30% too narrow, by our tests."], "caution": "Some of these results are doubtful; see the notes after them.", "values": {"host_band_gap_eV": 5.95, "stable_charges": [1, 0, -1], "transition_levels": [{"charges": "+1/0", "above_valence_band_eV": 1.08, "below_conduction_band_eV": 4.86}, {"charges": "0/-1", "above_valence_band_eV": 2.85, "below_conduction_band_eV": 3.1}], "capture_of_a_carrier": {"charge_before": 0, "captures": "electron", "zero_phonon_line_eV": 3.1, "relaxation_energy_eV": 1.23, "mean_phonon_energy_meV": 73, "huang_rhys_factor": 16.8, "classical_barrier_to_nonradiative_capture_eV": 0.7, "emission_peak_if_radiative_eV": 1.86, "emission_width_at_300_K_eV": 0.75}}, "structure": {"cell": {"a": 11.206, "b": 6.748, "c": 5.075}, "sites": [["Ca", "4a", 0, 0, 0], ["Ca", "4c", 0.2193, 0.25, 0.4903], ["Si", "4c", 0.4036, 0.25, 0.9272], ["O", "4c", 0.0391, 0.25, 0.7028], ["O", "4c", 0.4073, 0.25, 0.2475], ["O", "8d", 0.1623, 0.5555, 0.297]], "relaxed_in": "r²SCAN", "starting_structure": "a measured one from the Crystallography Open Database"}, "ground_state": {"method": "r²SCAN", "program": "our DFT code", "energy_above_hull_meV_per_atom": 0, "magnetic_order": "none"}, "notes_on_the_results": {"notes": ["Charges from +1 to −1 were calculated, in a supercell of 112 atoms whose images lie 12.2 Å apart. There, at one mean-value k-point, away from Γ, VASP relaxed 46 defect structures with PBEsol, and then, with r²SCAN, the best at each charge that the defect held. A relaxation stops, often at its first step in the second functional, once it is predicted to gain under 4 meV more in the first or 8 meV in the second, and that gain is counted. One that runs out of steps may have up to 50 meV left. The size correction (after Kumagai and Oba) uses a static permittivity of 7.2 to 8.1 by axis. Each of three sites of O had its own search through the charges. The numbers here are for the site O2, on which the defect costs least in r²SCAN, to within 0.05 eV, at a charge of 0.", "VASP then relaxed the perfect cell and three of the defect's structures in HSE06, on the same lattice. The perfect cell's atoms moved by up to 0.01 Å, which gained 0.02 eV, and the defect's structures were given the same moves beforehand. The valence-band top is the perfect cell's highest level, moved by r²SCAN's step from its k-point to the true top. The gap of 5.95 eV is HSE06's by our DFT code on r²SCAN's structure, plus the 0.02 eV by which relaxing widened it at the cell's k-point.", "With r²SCAN, VASP also relaxed the states that are stable or nearly so in a larger supercell, of 280 atoms whose images lie 16.6 Å apart, and corrected them likewise. That changed their energies by −0.01 eV at +1, −0.01 eV at 0 and +0.01 eV at −1. HSE06 wasn't run in that cell, and its energies at those charges are given the same changes.", "As the Fermi level rises through the gap, the defect's charge goes from +1 to 0, then −1. (+1/0) lies 1.08 eV above the valence-band top and 4.86 eV below the conduction-band bottom. (0/−1) lies 2.85 eV above the valence-band top and 3.10 eV below the conduction-band bottom.", "Counting from the valence-band top, the study from r²SCAN's energies, in HSE06's gap of 5.93 eV on r²SCAN's structure, has (+1/0) at 1.12 eV; (0/−1) at 2.83 eV.", "At a charge of −1, it has 1 Si at 1.64 Å and 3 Ca at 2.28 to 2.35 Å, where O had 1 Si at 1.62 Å and 3 Ca at 2.36 to 2.45 Å. At a charge of 0, with one unpaired electron and 83% of the atoms' spin on one N, it has 1 Si at 1.71 Å and 3 Ca at 2.43 to 2.46 Å, where O had 1 Si at 1.62 Å and 3 Ca at 2.36 to 2.45 Å. At a charge of +1, with two unpaired electrons and 81% of the atoms' spin on one N, it has 1 Si at 1.77 Å and 2 Ca at 2.57 Å, where O had 1 Si at 1.62 Å and 3 Ca at 2.36 to 2.45 Å (of which 1 Ca is now 2.67 Å away).", "The defect's own relaxation in HSE06 gained 0.02 eV at +1, 0.01 eV at 0 and 0.00 eV at −1.", "At a charge of 0 the defect can capture an electron from the conduction-band bottom, which frees 3.10 eV. The atoms then move, by 1.8 amu^½ Å in mass-weighted distance, and give 1.23 eV to phonons, so the emission peaks at 1.86 eV. Of that relaxation, 0.40 eV is the correction for the cell's size, mostly for the ions' polarisation beyond it. The motion and its forces are only those within the cell. By the forces that set off that motion, the phonons' mean energy is 73 meV, and so the Huang–Rhys factor is 17. That makes the band 0.71 eV wide at half its height in the cold, and 0.75 eV at 300 K. The two states' parabolas cross 0.70 eV up, which is the classical barrier to capture without light. Any error in HSE06's gap passes into these energies. Stiff modes rule the phonons' mean energy, so the Huang–Rhys factor is a lower bound. In our one test, HSE06 put the emission of C in GaN 0.6 eV too low.", "The levels on the other sites are only for information, and are from r²SCAN's energies in the first supercell, counted from HSE06's valence-band top. On O3 it costs 0.16 eV more in mid-gap, and has (+1/0) at 1.49 eV; (0/−1) at 3.05 eV. On O1 it costs 0.20 eV more in mid-gap, and has (+1/0) at 1.30 eV; (0/−1) at 3.04 eV.", "HSE06 often makes so wide a gap too narrow, by a few tenths of an eV or, in the widest, by over 2 eV, so levels may lie further from one edge or both than is given, and one just inside the true gap may be missed."]}, "run_times": {"this_property": ["Our DFT code, r²SCAN single point (28 atoms, 24 k-points): 14 s on 4 vCPUs (AMD EPYC).", "Our DFT code, HSE06 single point with band energies (28 atoms, 18 k-points, bands at 8 k-points): 2.5 min on 16 vCPUs (AMD EPYC).", "Our DFT code, r²SCAN single point with band energies (28 atoms, 64 k-points, bands at 4 k-points): 24 s on 4 vCPUs (AMD EPYC).", "Our DFT code, r²SCAN DFPT Γ-point phonons, permittivity and Born charges with their ground state (28 atoms, 24 k-points, further k-points of its own for the field's response): 63 s on 16 vCPUs (AMD EPYC).", "pydefect, finite-size charge corrections, 48 runs: 2 to 3 s each on 4 vCPUs, summing to 1.7 min.", "Its runs, timed or not, include those on the perfect crystal, and the semilocal search for the defect's structures."]}}